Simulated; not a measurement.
{"formula": "BaLaPd2Sb2", "space_group": "P-3m1", "property": "relaxed structure and formation energy", "method": {"name": "r²SCAN+rVV10", "program": "dft", "known_error": "On compounds with a large volume per atom in our tests, it missed measured formation enthalpies by 0.06 eV per atom and volumes by 1.7% on average. Its competing phases and elements may have used any of our builds. Put on one zero, their energies agreed within 0.13 meV per atom in nine of ten, but about one magnetic run in fifty ended in another state."}, "notes": ["A learned potential took the relaxation's first steps, and DFT finished it. No distortion of lower symmetry was looked for, except any that an order of spins or orbitals brings, so the crystal may be unstable against one.", "The values with spin–orbit coupling rest on a further run, with no atom moved. All the others leave it out.", "The hull is built from a list of measured and predicted phases of these elements, in the same method. Most of those were relaxed by a learned potential and then loosely by DFT, which in a few left the potential's cell as it was.", "In our tests the cohesive energies of 22 transition metals missed by 0.4 eV per atom on average, and a compound carries its elements' errors in proportion.", "The states at the Fermi level are averaged over about 0.1 eV.", "Our list of phases has no other structure of this formula, so none was compared."], "structure": {"cell": {"a": 4.591, "c": 9.035}, "sites": [["Ba", "1a", 0, 0, 0], ["La", "1b", 0, 0, 0.5], ["Pd", "2d", "1/3", "2/3", 0.2753], ["Sb", "2d", "1/3", "2/3", 0.733]], "relaxed_in": "r²SCAN+rVV10", "before_relaxation": {"source": "a calculated one from the Open Quantum Materials Database", "space_group": "P-3m1", "cell": {"a": 4.619, "c": 9.117}, "sites": [["Ba", "1a", 0, 0, 0], ["La", "1b", 0, 0, 0.5], ["Pd", "2d", "1/3", "2/3", 0.276], ["Sb", "2d", "1/3", "2/3", 0.7319]]}}, "values": {"formation_energy_eV_per_atom": -1.161, "energy_above_hull_meV_per_atom": 0, "cohesive_energy_eV_per_atom": 4.65, "band_gap_eV": 0.0, "states_at_fermi_level_per_eV_per_atom": 0.27, "unenhanced_sommerfeld_coefficient_mJ_per_K2_per_mol_of_atoms": 0.64, "density_g_per_cm3": 7.38, "volume_Å3_per_atom": 27.48, "magnetic_order": "none", "formation_energy_with_spin_orbit_eV_per_atom": -1.159, "band_gap_with_spin_orbit_eV": 0.0, "states_at_fermi_level_with_spin_orbit_per_eV_per_atom": 0.28, "dimensions_of_bonding": 3, "is_polar": false, "nearest_neighbours_Å": {"Pd–Sb": 2.65, "La–Pd": 3.34, "Ba–Sb": 3.58}, "neighbours": {"Ba": "6 Sb at 3.58 Å and 6 Pd at 3.63 Å", "La": "6 Pd at 3.34 Å and 6 Sb at 3.38 Å", "Pd": "3 Sb at 2.65 Å, 3 La at 3.34 Å and 3 Ba at 3.63 Å", "Sb": "3 Pd at 2.65 Å, 3 La at 3.38 Å and 3 Ba at 3.58 Å"}, "lowest_mixture_of_other_formulas": [{"formula": "BaPdSb", "space_group": "P-6m2", "share_of_atoms": 0.5, "formation_energy_eV_per_atom": -1.019, "structure_is_by_analogy": true}, {"formula": "LaPdSb", "space_group": "P6_3/mmc", "share_of_atoms": 0.5, "formation_energy_eV_per_atom": -1.263, "structure_is_from": "the Materials Project"}], "energy_above_that_mixture_meV_per_atom": -20}, "notes_on_the_results": {"notes": ["The formation energy is relative to bcc Ba, double hcp La, fcc Pd (ferromagnetic in r²SCAN+rVV10, unlike the real metal; the moments lower that metal by about 10 meV per Pd atom) and rhombohedral Sb.", "The relaxed crystal is itself among the listed phases, one from OQMD.", "No lower state came from starting with parallel spins."]}, "run_times": {"relaxation_and_ground_state": ["The learned potential PET-MAD, first guess at the structure, which DFT may not use (6 atoms): 14 s on 4 vCPUs (AMD EPYC).", "r²SCAN+rVV10 single point, 5 runs (6 atoms): from 6 s (243 k-points, spin-polarised, light settings) to 17 s (576 k-points) on 4 vCPUs, summing to 56 s.", "r²SCAN+rVV10 relaxation (6 atoms, 288 k-points, 6 steps): 10 s on 16 vCPUs (Intel Xeon Platinum 8488C).", "r²SCAN+rVV10 single point with band energies (6 atoms, 375 k-points, bands at 178 k-points): 20 s on 4 vCPUs (Intel Xeon 6975P-C).", "r²SCAN+rVV10 single point with density of states (6 atoms, 196 k-points, 1,568-point k-mesh for the density of states): 13 s on 4 vCPUs (Intel Xeon 6975P-C).", "r²SCAN+rVV10+SOC single point with density of states (6 atoms, 196 k-points, 1,568-point k-mesh for the density of states): 25 s on 16 vCPUs (AMD EPYC).", "Together these used 16 vCPU-minutes."]}}